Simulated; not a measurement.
{"formula": "Pr4Si2O7Se3", "space_group": "I4_1/amd", "property": "band gap", "method": {"name": "HSE06, without phonons or spin–orbit coupling", "program": "our DFT code", "known_error": "In our tests on six semiconductors with 4f electrons in the core, HSE06's gap was narrower than the measured one, mostly an edge of absorption, by 0.35 eV on average and by up to 0.6."}, "notes": ["HSE06's band edges were sought on its k-mesh, at points where the ground state's bands lie at or near their edges, and where its own levels pointed to a narrower gap. So a place that symmetry doesn't fix is usually taken from those bands, and is only rough.", "Real 4f levels can lie within the gap, and absorb light below it.", "Coordinates of k are in the reciprocal axes of the conventional cell.", "The remaining notes are on the crystal's structure and ground state.", "Pr is calculated as trivalent, with its 4f electrons held in the core, so their moment and levels are left out. Its PAW file is pslibrary's, regenerated with an added f projector that was set by agreement with VASP.", "Pr's filled 4f level can really lie above the anions' bands, and narrow the gap greatly. Pr₂O₃'s measured optical gap is 3.9 eV (quoted by Boust et al., arXiv:2110.00400), while in our test HSE06 gave 5.3 with Pr's 4f shell frozen."], "values": {"band_gap_eV": 3.26, "gap_type": "indirect, but nearly direct", "valence_top_at": "Γ", "conduction_bottom_at": "near k = (0.33, 0.33, 0)", "least_direct_gap_eV": 3.27, "least_direct_gap_at": "Γ"}, "structure": {"origin_choice": 2, "cell": {"a": 12.203, "c": 14.601}, "sites": [["Pr", "16g", 0.1722, 0.4222, 0.875], ["Pr", "16h", 0, 0.0097, 0.3343], ["Si", "16h", 0, 0.1261, 0.094], ["O", "8e", 0, 0.25, 0.1385], ["O", "16h", 0, 0.0256, 0.1695], ["O", "32i", 0.1168, 0.1094, 0.0416], ["Se", "4a", 0, 0.75, 0.125], ["Se", "4b", 0, 0.25, 0.375], ["Se", "16f", 0.3532, 0, 0]], "relaxed_in": "r²SCAN", "starting_structure": "a calculated one from the Materials Project"}, "ground_state": {"method": "r²SCAN", "program": "our DFT code", "energy_above_hull_meV_per_atom": 0, "band_gap_eV": 2.84, "magnetic_order_without_4f_moments": "none"}, "notes_on_the_results": {"notes": ["At their nearest, the two edges' k-points lie 0.24 Å⁻¹ apart."]}, "run_times": {"this_property": ["Our DFT code, HSE06 single point with band energies (64 atoms, 2×2×2 k-mesh, bands at 2 k-points): 9.8 min on 32 vCPUs (Intel Xeon)."]}}